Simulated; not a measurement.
{"formula": "LaCu3O4", "space_group": "Pm-3n", "property": "Bader charges", "method": {"name": "r²SCAN+U (U = 3 eV on Cu), with Bader's analysis of the density", "program": "our DFT code", "known_error": "In our tests on over 100 crystals, our DFT code's and VASP's mean charges of an element differed by 0.01 e in the median, and by about 0.3 e at most, in perchlorates, where our DFT code's match a calculation with all the electrons."}, "notes": ["A Bader charge is not an oxidation state: in a salt it's usually smaller, and in an alloy it also counts how the atoms share the space.", "Our own script averages the atoms' charges, and gives any maximum of the density on a bond between two like atoms of a non-metal or metalloid to those atoms.", "Electrons between the atoms, as in an electride, count as an atom's unless the density has a maximum there.", "The remaining notes are on the crystal's structure and ground state.", "r²SCAN+U can choose the wrong magnetic order, or give one to a crystal that really has none."], "caution": "The crystal's structure or ground state is in some doubt; see the notes after the results.", "structure": {"cell": {"a": 5.763}, "sites": [["La", "2a", 0, 0, 0], ["Cu", "6c", 0.25, 0, 0.5], ["O", "8e", 0.25, 0.25, 0.25]], "relaxed_in": "r²SCAN+U (U = 3 eV on Cu)", "starting_structure": "a calculated one from the Alexandria database"}, "values": {"mean_charges_e": {"La": 2.13, "Cu": 0.88, "O": -1.2}, "mean_basin_volumes_Å3": {"La": 16.2, "Cu": 11.4, "O": 11.3}}, "ground_state": {"method": "r²SCAN+U", "program": "our DFT code", "energy_above_hull_meV_per_atom": 79, "magnetic_order": "ferromagnetic", "kind_of_order_is_decided_in_this_method": false}, "notes_on_the_results": {"notes": ["The remaining notes are on the crystal's structure and ground state.", "The magnetic order is undecided, since the lowest states are too close to rank with confidence.", "The crystal comes out as a metal with its U, which suits insulators: a U favours moments, and an order of charges or orbitals that would open a gap can be missed."]}, "run_times": {"this_property": ["Our DFT code, r²SCAN+U single point with Bader charges (16 atoms, 500 k-points, spin-polarised): 19 s on 16 vCPUs (AMD EPYC)."]}}